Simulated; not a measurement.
{"formula": "SrCaFeSnO6", "space_group": "F-43m", "property": "magnetic moments under pressure", "method": {"name": "r²SCAN+U (U = 2.5 eV on Fe), from cells of slightly less and more volume with the shape and atoms relaxed, at 0 K", "program": "dft", "known_error": "In our tests of r²SCAN on three strongly magnetic metals, the net moment's fall with pressure was within 12% of the measured one in two of them, but three times too small in YFe₂, and in 29 crystals whose d ln m/d ln V was 1 or more, another meta-GGA found no magnetic order in half, and typically differed by a factor of two in the rest."}, "notes": ["The values leave out spin–orbit coupling.", "The remaining notes are on the crystal's structure and ground state.", "r²SCAN+U can choose the wrong magnetic order, or give one to a crystal that really has none."], "caution": "Some of these results are doubtful; see the notes after them.", "values": {"log_moment_slope_with_log_volume": 0.31, "hydrostatic_bulk_modulus_GPa": 163}, "structure": {"cell": {"a": 7.869}, "sites": [["Sr", "4a", 0, 0, 0], ["Ca", "4b", 0.5, 0.5, 0.5], ["Fe", "4c", 0.25, 0.25, 0.25], ["Sn", "4d", 0.75, 0.75, 0.75], ["O", "24g", 0.0063, 0.25, 0.25]], "relaxed_in": "r²SCAN+U (U = 2.5 eV on Fe)", "starting_structure": "a calculated one from the Alexandria database"}, "ground_state": {"method": "r²SCAN+U", "program": "dft", "energy_above_hull_meV_per_atom": 118, "magnetic_order": "ferromagnetic"}, "notes_on_the_results": {"notes": ["With 2% less and more volume (steps of 0.02 in ln V), and the shape and atoms relaxed, in the same magnetic order, the pressure changes by +3.41 and −3.10 GPa, which is a bulk modulus of 163 GPa.", "The integral of the spin density's size, which is 0.44 μB per atom, changes by −0.61% when squeezed and by +0.63% when stretched, so d ln m/d ln V is 0.31. The net moment doesn't change.", "Its elastic constants didn't settle whether the structure is mechanically stable, and these results are for it with its symmetry kept.", "The remaining notes are on the crystal's structure and ground state.", "The Fe ions lie on a symmetry axis and, by a rough count from the net moment, may have their d level partly filled, and no run started from a Jahn–Teller distortion that alternates from ion to ion. So r²SCAN+U could have missed a gap that needs such a distortion, or an order of the orbitals or charges.", "The crystal comes out as a metal with its U, which suits insulators: a U favours moments, and an order of charges or orbitals that would open a gap can be missed."]}, "run_times": {"this_property": ["r²SCAN+U relaxation in a fixed cell, 3 runs (10 atoms, 9×9×9 k-mesh, spin-polarised): from 10 s (1 step) to 17 s (3 steps) on 16 vCPUs (AMD EPYC), summing to 42 s."]}}